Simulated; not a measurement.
{"formula": "Rh3In2Sn2", "space_group": "R-3m", "property": "Mössbauer parameters", "of": {"nucleus": "119Sn"}, "method": {"name": "r²SCAN", "program": "dft", "known_error": "In our tests its isomer shifts missed 27 measured ones by 0.12 mm/s on average, and its splittings were typically a quarter off, and too large for tin(II)."}, "notes": ["The parameters are for atoms at rest. Velocities are for the γ ray of 23.87 keV. The splitting has the sign of eQVzz, for the excited level's tabulated quadrupole moment Q of −132 mb (Stone, IAEA, INDC(NDS)-0833, 2021).", "The isomer shift is against CaSnO₃ or SnO₂, from the density at the nucleus by a straight line that is fitted to the measured shifts of 27 sites. How well it ranks similar crystals hasn't been tested.", "Spin–orbit coupling is left out, which can move the gradients at and beside In and Sn. In our tests it moved some heavy elements' by next to nothing, and Bi's in Bi₂Se₃ by over half."], "structure": {"cell": {"a": 4.5, "c": 22.052}, "sites": [["Rh", "3a", 0, 0, 0], ["Rh", "6c", 0, 0, 0.2572], ["In", "6c", 0, 0, 0.1312], ["Sn", "6c", 0, 0, 0.3812]], "relaxed_in": "r²SCAN", "starting_structure": "a calculated one from the Alexandria database"}, "values": {"sites": {"Sn": {"isomer_shift_mm_per_s": 1.53, "quadrupole_splitting_mm_per_s": -1.04, "Vzz_1e21_V_per_m2": 12.5, "asymmetry": 0, "Vzz_axis": "along c (towards a neighbouring Rh)"}}}, "ground_state": {"method": "r²SCAN", "program": "dft", "energy_above_hull_meV_per_atom": 13, "magnetic_order": "none"}, "notes_on_the_results": {"notes": ["By Löwdin's projections, Sn's valence shell holds 1.26 s and 2.56 p electrons, of which the p orbital along the axis of Vzz holds 0.76 electrons, and the two across it 0.90 each on average. These counts move charge from anions to cations, so they compare only between sites with like neighbours, and to about 0.03 electron. In our tests an imbalance of under 0.2 electron followed the gradient poorly. In a few test crystals an s electron was worth about +3.6 mm/s of shift, and a p electron −0.4."]}, "run_times": {"this_property": ["r²SCAN single point with electric field gradients (7 atoms, 2,916 k-points): 12 s on 16 vCPUs (AMD EPYC).", "r²SCAN single point with electric field gradients (7 atoms, 1,372 k-points): 19 s on 4 vCPUs (AMD EPYC).", "r²SCAN single point (7 atoms, 864 k-points): 21 s on 4 vCPUs (AMD EPYC).", "Together these used 5.9 vCPU-minutes."]}}